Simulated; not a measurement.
{"formula": "La3Co2Zn4", "space_group": "C2/m", "property": "altermagnetism and spin splitting", "method": {"name": "r²SCAN", "program": "dft", "known_error": "Its classing of a given order agreed with a second analysis for all 137 antiferromagnets in our tests, so it is as sure as the calculated order and structure."}, "notes": ["These values belong to the calculated collinear order, which may well not be the real one, and another order would have others.", "The remaining notes are on the crystal's structure and ground state.", "r²SCAN puts the magnetic metals Cr, Fe and Co too low in energy beside many of their compounds, so one that has been made can seem unstable, most of all where that element is among its competing phases.", "r²SCAN can give a metal moments that are too large, or that the real one lacks, and can choose the wrong order."], "values": {"is_altermagnet": false, "largest_spin_moment_within_a_sphere_μB": 1.57}, "structure": {"cell": {"a": 10.975, "b": 4.429, "c": 8.461, "beta": 106.26}, "sites": [["La", "2a", 0, 0, 0], ["La", "4i", 0.3301, 0, 0.3446], ["Co", "4i", 0.3944, 0, 0.7247], ["Zn", "4i", 0.0532, 0, 0.3805], ["Zn", "4i", 0.2826, 0, 0.9421]], "relaxed_in": "r²SCAN", "starting_structure": "a calculated one from the Alexandria database"}, "ground_state": {"method": "r²SCAN", "program": "dft", "energy_above_hull_meV_per_atom": 116, "magnetic_order": "antiferromagnetic"}, "notes_on_the_results": {"notes": ["In the calculated order, spins are parallel out to 4.43 Å, and opposed in all of the Co–Co pairs at 4.59 Å and in all at 4.76 Å. The real crystal's pattern can be another.", "It isn't an altermagnet, since an inversion takes one spin's atoms to the other's, which makes the two spins' bands the same at every k-point. None of the orders that were searched is one."]}}